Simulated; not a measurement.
{"formula": "CdI2", "space_group": "P-3m1", "property": "refractive index and optical absorption", "method": {"name": "r²SCAN+rVV10 by independent particles, moved to HSE06's gap, without excitons, local fields, phonons or spin–orbit coupling", "program": "dft", "known_error": "In our tests on 54 crystals with direct gaps over 1.2 eV, it missed the refractive index measured below the gap by 3% on average, while Abbe numbers were about a quarter too high, and absorption near the edge was often only half the measured."}, "notes": ["Local fields would lower the index and the absorption most for light polarised perpendicular to its layers. In our tests on four layered semiconductors, that index less the one within the layers was 0.2 to 0.6 too high, so a large birefringence may be half the real one, and a small one many times too small or of the wrong sign. If p, d or f levels of I form a band edge, spin–orbit coupling mixes them, which can brighten a weak or forbidden transition, though not one that parity forbids, and can shrink the spread between polarisations.", "The onsets share the error of HSE06's gap. In our tests on 31 oxides and halides of Zn, Cd, Ga, In, Ge, Sn or Sb, HSE06's gap was nearly always narrower than the measured one, by 0.55 eV on average.", "The remaining notes are on the crystal's structure and ground state.", "The gap of a halide in r²SCAN+rVV10 is typically 25 to 35% too narrow, by our tests.", "With spin–orbit coupling a gap in r²SCAN+rVV10 is usually too narrow, so it needn't be nearer the real one than the gap without."], "caution": "Some of these results are doubtful; see the notes after them.", "values": {"refractive_index_at_long_wavelengths": 2.23, "electronic_permittivity": 4.97, "refractive_index_at_589_nm": 2.34, "refractive_index_at_589_nm_by_polarisation": {"across c": 2.35, "along c": 2.31}, "birefringence_at_long_wavelengths": 0.03, "birefringence_at_589_nm": 0.032, "abbe_number": 16, "onset_of_direct_absorption_at_1_per_μm_eV": 3.6, "onset_above_band_gap_eV": 0.45, "onset_of_direct_absorption_at_10_per_μm_eV": 4.05, "direct_absorption_at_589_nm_per_μm": 0, "efficiency_of_an_ideal_solar_cell_0.5_μm_thick_by_direct_absorption_percent": 1.0}, "measured": ["Measured on CdI2 (phase not stated): electronic permittivity 4.6 (in the basal plane, infrared reflectivity).", "Measured on CdI2 (phase not stated): electronic permittivity 4.3 (along c, infrared reflectivity).", "Measured on CdI2 (phase not stated): refractive index 2.7 (at 600 nm).", "Measured on CdI2 (phase not stated): size of the birefringence 0.2 (single crystal, at 650 nm, approximate, uniaxial negative).", "Measured on CdI2 (phase not stated): size of the birefringence 0.3 (single crystal, at 400 nm, approximate, uniaxial negative, near absorption threshold)."], "structure": {"cell": {"a": 4.247, "c": 20.691}, "sites": [["Cd", "1a", 0, 0, 0], ["Cd", "2d", "1/3", "2/3", 0.3331], ["I", "2c", 0, 0, 0.25], ["I", "2d", "1/3", "2/3", 0.5838], ["I", "2d", "1/3", "2/3", 0.9169]], "relaxed_in": "r²SCAN+rVV10", "starting_structure": "a calculated one from the Materials Project"}, "ground_state": {"method": "r²SCAN+rVV10", "program": "dft", "energy_above_hull_meV_per_atom": 0, "magnetic_order": "none"}, "notes_on_the_results": {"notes": ["Every transition is moved up by 0.55 eV, which makes the least direct gap 3.31 eV, as in HSE06. The band gap in HSE06 is 3.14 eV, and without phonons nothing is absorbed between the two.", "The transition across r²SCAN+rVV10's least direct gap, at M, is forbidden or nearly so: its Kane energy 2|p|²/m is under 0.01 eV. The first transition at that point whose mean Kane energy is 1 eV or more lies 1.26 eV higher.", "Some polarisation reaches 1 per μm at 3.50 eV, and at 3.64 eV all of them do, a spread of 0.14 eV. By axis, it is first reached at 3.64 eV across c and 3.50 eV along c.", "Up to 10 eV, the mean ε₂, smoothed, has peaks of 9.3 at 5.2 eV and 9.4 at 6.7 eV.", "Sunlight (AM1.5G) offers 1.2 mA/cm² above the band gap of 3.14 eV, of which a film 500 nm thick on a mirror, with no reflection at its front, absorbs 0.4 by direct transitions. With only the radiative loss of a perfect absorber with that gap, a film's efficiency would be 1.0%.", "Spin–orbit coupling, which is left out, narrows the least direct gap by 0.29 eV, and may move the onsets by as much. A solar cell's efficiency could be far from this one."]}, "run_times": {"this_property": ["HSE06 single point with band energies (9 atoms, 36 k-points, bands at 3 k-points): 34 s on 16 vCPUs (AMD EPYC).", "r²SCAN+rVV10 single point with independent-particle optics, 2 runs (9 atoms, 98 k-points): 22 s (1 k-point for the optics, 23 empty bands) and 9.2 min (56 empty bands) on 4 vCPUs (AMD EPYC).", "Together these used 48 vCPU-minutes."]}}